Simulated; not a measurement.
{"formula": "Sr5Ge2N6", "space_group": "C2/c", "property": "point defect", "of": {"defect": "Al on Ge's site"}, "method": {"name": "HSE06 supercell at one k-point, with the atoms held where r²SCAN left them after a search in PBEsol, and corrected for its size", "program": "VASP 6.6.1, with our DFT code for the band gap and the permittivities, and pydefect 0.10.1 for the correction", "known_error": "Only two deep acceptors' levels were checked, which were 0.06 and 0.13 eV deeper than measured."}, "notes": ["Charges from +3 to −1 were calculated, in a supercell of 78 atoms whose images lie 10.4 Å apart. There, at one mean-value k-point, away from Γ, VASP relaxed 21 defect structures with PBEsol, and then, with r²SCAN, the best at each charge that the defect held. A relaxation stops, often at its first step in the second functional, once it is predicted to gain under 4 meV more in the first or 8 meV in the second, and that gain is counted. One that runs out of steps may have up to 50 meV left. The size correction (after Kumagai and Oba) uses a static permittivity of 17 to 37 by axis.", "VASP then ran HSE06 on six of the defect's structures and on the perfect cell, with the atoms held. Those are the states that were stable in r²SCAN or might become so, and the hybrid hasn't tested any other charge. The valence-band top is the perfect cell's highest level, moved by r²SCAN's step from its k-point to the true top, and the gap of 2.5 eV is HSE06's by our DFT code.", "Only the nearest neighbours are listed, so longer bonds may be left out.", "The remaining notes are on the crystal's structure and ground state.", "The gap in r²SCAN is typically 20 to 30% too narrow, by our tests."], "caution": "Some of these results are doubtful; see the notes after them.", "values": {"host_band_gap_eV": 2.51, "stable_charges": null, "transition_levels": [{"charges": "+2/0", "above_valence_band_eV": null, "below_conduction_band_eV": null}, {"charges": "0/-1", "above_valence_band_eV": 0.63, "below_conduction_band_eV": 1.88}]}, "structure": {"cell": {"a": 10.381, "b": 6.556, "c": 13.561, "beta": 100.17}, "sites": [["Sr", "4e", 0, 0.1215, 0.25], ["Sr", "8f", 0.0581, 0.2344, 0.9968], ["Sr", "8f", 0.1553, 0.4122, 0.7155], ["Ge", "8f", 0.223, 0.3746, 0.4239], ["N", "8f", 0.0564, 0.4613, 0.373], ["N", "8f", 0.1484, 0.0435, 0.6483], ["N", "8f", 0.2169, 0.0744, 0.4364]], "relaxed_in": "r²SCAN", "starting_structure": "a calculated one from the Materials Project"}, "ground_state": {"method": "r²SCAN", "program": "our DFT code", "energy_above_hull_meV_per_atom": 0, "magnetic_order": "none"}, "notes_on_the_results": {"notes": ["The study in r²SCAN has these doubts. The closed shell at a charge of +1 came out unstable beside a stable open one, from whose structure it wasn't started. So a lower form or spin of it may have been missed, and its energy and levels aren't settled. The hybrid ran only on its structures, so a level beside a charge of +1 isn't settled here either.", "As the Fermi level rises through the gap, the defect's charge seems to go from +2 to 0, then −1. (+2/0) isn't settled, and came out 0.33 eV above the valence-band top and 2.18 eV below the conduction-band bottom. It takes more than one electron at once (negative U), and there the charge +1 lies 0.43 eV higher. (0/−1) lies 0.63 eV above the valence-band top and 1.88 eV below the conduction-band bottom.", "Counting from the valence-band top, the study from r²SCAN's energies, in the same gap, has (+2/0) at 0.19 eV; (0/−1) at 0.73 eV. Not all of that study's levels are settled.", "At a charge of −1, it has 4 N at 1.85 to 2.00 Å, where Ge had 4 N at 1.84 to 1.98 Å. At a charge of 0, with one unpaired electron and 82% of the atoms' spin on two N, it has 4 N at 1.85 to 1.96 Å, where Ge had 4 N at 1.84 to 1.98 Å. At a charge of +2, with one unpaired electron and 89% of the atoms' spin on two N, it has 4 N at 1.82 to 1.88 Å, where Ge had 4 N at 1.84 to 1.98 Å, and lies 0.4 Å off the site, and one N atom has moved 2.2 Å off its site, and two N have formed a bond of 1.43 Å.", "At a charge of +3, HSE06 leaves a force of 2.1 eV/Å, net of any in the perfect cell, on an atom of a localised state that misses being stable by 0.42 eV, so that state might gain up to some tenths of an eV by relaxing.", "HSE06 often makes so wide a gap too narrow, by a few tenths of an eV or, in the widest, by over 2 eV, so levels may lie further from one edge or both than is given, and one just inside the true gap may be missed."]}, "run_times": {"this_property": ["Our DFT code, r²SCAN single point (26 atoms, 24 k-points): 23 s on 4 vCPUs (AMD EPYC).", "Our DFT code, HSE06 single point with band energies (26 atoms, 30 k-points, bands at 3 k-points): 4.0 min on 16 vCPUs (AMD EPYC).", "Our DFT code, r²SCAN single point with band energies (26 atoms, 50 k-points, bands at 4 k-points): 26 s on 16 vCPUs (Intel Xeon).", "Our DFT code, r²SCAN DFPT Γ-point phonons, permittivity and Born charges with their ground state (26 atoms, 32 k-points, further k-points of its own for the field's response): 2.4 min on 16 vCPUs (AMD EPYC).", "Our DFT code, r²SCAN DFPT Γ-point phonons with their ground state (26 atoms, 147 k-points): 4.1 min on 16 vCPUs (AMD EPYC).", "pydefect, finite-size charge corrections, 34 runs: 2 to 5 s each on 4 vCPUs, summing to 1.8 min.", "Its runs, timed or not, include those on the perfect crystal, and the semilocal search for the defect's structures."]}}